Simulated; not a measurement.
{"formula": "ScAl3C3", "space_group": "P6_3/mmc", "property": "point defect", "of": {"defect": "Si on Al's site", "site": ["Al", "2c", "1/3", "2/3", 0.25]}, "method": {"name": "HSE06 supercell at one k-point, with the atoms held where r²SCAN left them after a search in PBEsol, and corrected for its size", "program": "VASP 6.6.1, with our DFT code for the band gap and the permittivities, and pydefect 0.10.1 for the correction", "known_error": "Twenty donors' levels were 0.13 eV from measured ones on average, but the eight deeper than 0.1 eV were 0.3 off and the worst 1.2."}, "notes": ["Only the nearest neighbours are listed, so longer bonds may be left out.", "A shallow level's depth isn't the hybrid's own, since the model takes its mass and permittivity from the study in r²SCAN.", "The remaining notes are on the crystal's structure and ground state.", "In an intermetallic compound, boride, carbide or silicide of a transition metal, the gap in r²SCAN can be too wide as well as too narrow."], "caution": "Some of these results are doubtful; see the notes after them.", "structure": {"cell": {"a": 3.346, "c": 16.722}, "sites": [["Sc", "2a", 0, 0, 0], ["Al", "2c", "1/3", "2/3", 0.25], ["Al", "4f", "1/3", "2/3", 0.6295], ["C", "2d", "1/3", "2/3", 0.75], ["C", "4f", "1/3", "2/3", 0.0869]], "relaxed_in": "r²SCAN", "starting_structure": "a measured one from the Crystallography Open Database"}, "values": {"host_band_gap_eV": 0.74, "stable_charges": [1, 0], "further_charges_may_be_stable": true, "transition_levels": [{"charges": "+1/0", "above_valence_band_eV": 0.74, "below_conduction_band_eV": 0.0, "kind": "shallow donor"}]}, "ground_state": {"method": "r²SCAN", "program": "our DFT code", "energy_above_hull_meV_per_atom": 0, "magnetic_order": "none"}, "notes_on_the_results": {"notes": ["Charges from +1 to −1 were calculated, in a supercell of 126 atoms whose images lie 10.0 Å apart. There, at one mean-value k-point, away from Γ, VASP relaxed eight defect structures with PBEsol, and then, with r²SCAN, the best at each charge that the defect held. A relaxation stops, often at its first step in the second functional, once it is predicted to gain under 4 meV more in the first or 8 meV in the second, and that gain is counted. One that runs out of steps may have up to 50 meV left. The size correction (after Kumagai and Oba) uses a static permittivity of 22 to over 200 by axis. Of two sites it is on the one that is lowest at a charge of +1, by 0.18 eV in PBEsol. Its other charges were started only there, and on another site its levels may differ.", "VASP then ran HSE06 on two of the defect's structures and on the perfect cell, with the atoms held. Those are the states that were stable in r²SCAN or might become so, and the hybrid hasn't tested any other charge. The valence-band top is the perfect cell's highest level, moved by r²SCAN's step from its k-point to the true top, and the gap of 0.7 eV is HSE06's by our DFT code.", "As the Fermi level rises through the gap, the defect's charge goes from +1 to 0. (+1/0) is shallow: no deeper state of its electron was found, and a hydrogen-like model with a calculated band mass of 0.39 free-electron masses binds it by under 0.01 eV. No negative state was found to be stable in the gap.", "Counting from the valence-band top, the study from r²SCAN's energies, in the same gap, has (+1/0) shallow, under 0.01 eV from the conduction-band bottom by a hydrogen-like model.", "At a charge of +1, it has 4 C at 1.87 to 2.03 Å, where Al had 3 C at 1.93 Å, and lies 0.4 Å off the site.", "In HSE06 some of the charge is in a band at a charge of 0, so that state is left out.", "At a charge of −1 the extra electrons spread widely from each of the search's usual starting structures that settled in PBEsol, whose conduction band lies too low. So three distorted starting structures were relaxed again at a k-point where that band lies 0.28 eV higher. None gave a settled structure with those electrons localised in the gap. A DX centre isn't ruled out.", "These further numbers aren't settled. A state at a charge of 0 isn't counted, since some of the charge is in a band. If it is counted, then by HSE06's own states, at +1 and 0, (+1/0) lies 0.35 eV inside the conduction band. The energy of so spread an electron depends on the cell. At its one k-point, the perfect crystal's lowest empty level lies 0.52 eV above the conduction-band bottom, and the electron gains up to 0.09 eV by exchange with itself."]}, "run_times": {"this_property": ["Our DFT code, r²SCAN single point (14 atoms, 98 k-points): 6 s on 4 vCPUs (AMD EPYC).", "Our DFT code, HSE06 single point (14 atoms, 128 k-points): 22 s on 16 vCPUs (AMD EPYC).", "Our DFT code, r²SCAN single point with band energies (14 atoms, 162 k-points, bands at 4 k-points): 6 s on 4 vCPUs (AMD EPYC).", "Our DFT code, r²SCAN DFPT Γ-point phonons, permittivity and Born charges with their ground state (14 atoms, 128 k-points, 363-point k-mesh for the density and further k-points of its own for the field's response): 25 s on 16 vCPUs (AMD EPYC).", "Our DFT code, r²SCAN DFPT Γ-point phonons with their ground state (14 atoms, 507 k-points): 32 s on 16 vCPUs (AMD EPYC).", "pydefect, finite-size charge corrections, 8 runs: 3 to 6 s each on 4 vCPUs, summing to 33 s.", "Its runs, timed or not, include those on the perfect crystal, and the semilocal search for the defect's structures."]}}